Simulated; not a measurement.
{"formula": "BaTi4O9", "space_group": "Pmmn", "property": "surface energy and band edges", "of": {"face": "(0 1 1)", "termination": "BaO, with O at 0.84 Å beneath it as cut"}, "method": {"name": "r²SCAN on a slab, with HSE06 for the band edges that are marked so", "program": "dft", "known_error": "In our tests on ten faces, ionisation energies were on average 0.4 eV off in HSE06 and 0.8 in r²SCAN, and up to 1.1 and 1.7 too low (MgO), and seven faces' affinities 0.3 and 0.4 eV off on average, and up to 0.9 and 1.2; the surface energy is untested."}, "notes": ["The band edges are the crystal's own, and leave out the face's states in the gap.", "The cut isn't flat, but goes round some atoms.", "The cut breaks 13.3 Ba–O (3.02 to 3.09 Å) and 10.0 Ti–O (1.91 to 2.30 Å) bonds per nm², for the two new faces together.", "The slab is bare and stoichiometric. A learned potential (PET-OMat) chose its cut and starting positions, from which r²SCAN relaxed it, with its middle held. A reconstruction may have been missed.", "The remaining notes are on the crystal's structure and ground state.", "In a wide-gap oxide of Ti, V, Nb, Ta, Mo or W, the gap in r²SCAN is typically 0 to 15% below the measured edge of absorption, by our tests."], "values": {"surface_energy_J_per_m2": 1.02, "ionisation_energy_eV": 5.89, "electron_affinity_eV": 2.66, "ionisation_energy_hse06_eV": 6.6, "electron_affinity_hse06_eV": 2.16, "gap_at_face_eV": 3.03, "filled_surface_states_above_valence_top_eV": 0.2, "tensile_surface_stress_averaged_over_directions_N_per_m": 1.0, "outer_atoms_move_out_from_slab_middle_A": {"O": 0.04, "Ba": -0.44}}, "structure": {"origin_choice": 2, "cell": {"a": 3.786, "b": 14.571, "c": 6.324}, "sites": [["Ba", "2a", 0.25, 0.25, 0.2117], ["Ti", "4e", 0.25, 0.538, 0.695], ["Ti", "4e", 0.25, 0.6284, 0.248], ["O", "2b", 0.25, 0.75, 0.1604], ["O", "4e", 0.25, 0.0104, 0.3485], ["O", "4e", 0.25, 0.0993, 0.7594], ["O", "4e", 0.25, 0.5957, 0.9378], ["O", "4e", 0.25, 0.6511, 0.543]], "relaxed_in": "r²SCAN", "starting_structure": "a calculated one from the Materials Project", "slab": {"atoms": 84, "thickness_A": 17.4, "surface_cell": {"a": 3.79, "b": 15.88, "gamma": 90.0}}}, "ground_state": {"method": "r²SCAN", "program": "dft", "energy_above_hull_meV_per_atom": 9, "magnetic_order": "none"}, "run_times": {"this_property": ["The learned potential PET-OMat, first guess at the structure, which DFT may not use (28 atoms): 11 s on 4 vCPUs (Intel Xeon).", "The learned potential PET-OMat, screening and relaxations of candidate slabs, 3 runs (at most 128 atoms): from 3.0 min (1 face) to 11 min (13 faces) on 16 vCPUs, summing to 20 min.", "r²SCAN relaxation in a fixed cell, 6 runs (cell with vacuum): from 2.5 min (56 atoms, 10 k-points, 7 steps) to 44 min (168 atoms, 5 k-points, 11 steps) on 16 vCPUs (AMD EPYC), summing to 77 min.", "r²SCAN single point, 7 runs (cell with vacuum): from 42 s (56 atoms, 12 k-points) to 7.0 min (168 atoms, 6 k-points) on 16 vCPUs (AMD EPYC), summing to 15 min.", "r²SCAN single point, 5 runs: from 16 s (28 atoms, 48 k-points) to 49 s (56 atoms, 4 k-points, cell with vacuum) on 4 vCPUs (AMD EPYC), summing to 2.6 min.", "r²SCAN single point with band energies, 3 runs (cell with vacuum): from 2.6 min (84 atoms, 12 k-points, bands at 21 k-points) to 17 min (168 atoms, 6 k-points, bands at 15 k-points) on 16 vCPUs, summing to 25 min.", "r²SCAN single point with band energies, 2 runs (28 atoms, bands at 1 k-point): 13 s (18 k-points) and 18 s (24 k-points) on 4 vCPUs (AMD EPYC).", "HSE06 single point with band energies (28 atoms, 18 k-points, bands at 3 k-points): 2.9 min on 16 vCPUs (Intel Xeon).", "HSE06 single point, 2 runs (56 atoms, 4 k-points, cell with vacuum): 6.3 to 23 min each on 16 vCPUs (AMD EPYC).", "HSE06 single point (112 atoms, 4 k-points, cell with vacuum): 28 min on 32 vCPUs (AMD EPYC).", "Together these used 61 vCPU-hours.", "These runs were for 3 cuts of its faces together."]}}